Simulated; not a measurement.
{"formula": "La2YRhO6", "space_group": "P2_1/c", "property": "Bader charges", "method": {"name": "r²SCAN, with Bader's analysis of the density", "program": "our DFT code", "known_error": "In our tests on over 100 crystals, our DFT code's and VASP's mean charges of an element differed by 0.01 e in the median, and by about 0.3 e at most, in perchlorates, where our DFT code's match a calculation with all the electrons."}, "notes": ["A Bader charge is not an oxidation state: in a salt it's usually smaller, and in an alloy it also counts how the atoms share the space.", "Our own script averages the atoms' charges, and gives any maximum of the density on a bond between two like atoms of a non-metal or metalloid to those atoms.", "The remaining notes are on the crystal's structure and ground state.", "In our tests on compounds of Rh, Ir, Pd, Pt or Au with oxygen or a halogen, the gap in r²SCAN was typically 30 to 50% narrower than HSE06's, which may itself be too wide."], "structure": {"cell": {"a": 5.712, "b": 5.904, "c": 9.88, "beta": 124.25}, "sites": [["La", "4e", 0.2673, 0.0536, 0.7509], ["Y", "2a", 0, 0, 0], ["Rh", "2d", 0.5, 0, 0.5], ["O", "4e", 0.1536, 0.0382, 0.2612], ["O", "4e", 0.2649, 0.6949, 0.0554], ["O", "4e", 0.3678, 0.2098, 0.0563]], "relaxed_in": "r²SCAN", "starting_structure": "a calculated one from the Alexandria database"}, "values": {"mean_charges_e": {"La": 2.13, "Y": 2.15, "Rh": 1.35, "O": -1.29}, "mean_basin_volumes_Å3": {"La": 18.3, "Y": 11.6, "Rh": 11.9, "O": 12.9}}, "ground_state": {"method": "r²SCAN", "program": "our DFT code", "energy_above_hull_meV_per_atom": 32, "magnetic_order": "none"}, "run_times": {"this_property": ["Our DFT code, r²SCAN single point with Bader charges (20 atoms, 150 k-points): 15 s on 16 vCPUs (AMD EPYC)."]}}